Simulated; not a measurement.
{"formula": "Mg2NbB6", "space_group": "P6/mmm", "property": "optical response and colour of a metal", "method": {"name": "r²SCAN", "program": "dft", "known_error": "In our tests on 21 metals, its reflectance near 633 nm missed the measured one by 4 percentage points in the median, but by 19 to 28 in copper, TiN and AuAl₂, and in an earlier test by 38 in VN."}, "notes": ["The spectrum is that of independent particles, without local fields or spin–orbit coupling. The free electrons' damping isn't calculated, but taken as 0.1 eV. The transitions between bands are smeared by 0.1 eV, and their lifetimes, which would smooth peaks and dips, are left out.", "The lowest plasmon is taken as the first energy at which ε₁ rises through zero with an ε₂ under 2, or under 5 if that zero is sharp. The strongest peak of energy loss can lie far higher. Over 8 eV ε₁ often grazes zero, so the plasmon can be many eV wide, and another zero could have counted. Its energy hasn't been tested against measurement."], "caution": "Some of these results are doubtful; see the notes after them.", "values": {"unscreened_plasma_energy_of_free_electrons_eV": 4.26, "least_unscreened_plasma_energy_over_polarisations_eV": 1.97, "polarisation_of_plasmon_and_onset": "along c", "lowest_plasmon_eV": 21.37, "interband_onset_eV": null, "reflectance_percent": {"450 nm": 42, "550 nm": 42, "633 nm": 42, "650 nm": 42}, "permittivity_at_633_nm": {"ε1": 9.3, "ε2": 4.0}, "dip_in_reflectance": {"wavelength_nm": 410, "reflectance_percent": 41}, "interband_ε2": {"0.5 eV": 40, "0.75 eV": 9.4, "1 eV": 3.5, "1.25 eV": 1.7, "1.5 eV": 1.5, "2 eV": 3.9, "3 eV": 14, "5 eV": 11}, "colour_CIELAB": {"L*": 71, "a*": 0, "b*": 1, "C*": 1}, "sunlight_absorbed_by_an_opaque_piece_percent": 54, "daylight_through_a_10_nm_film_percent": 39, "width_of_hyperbolic_range_eV": 0.77, "absorption_of_a_small_sphere_in_water_um2_per_um3": {"400 to 700 nm": 13, "700 to 1350 nm": 3.1}, "mean_interband_ε2_from_800_to_2500_nm": 7.4}, "structure": {"cell": {"a": 5.339, "c": 3.39}, "sites": [["Mg", "2c", "1/3", "2/3", 0], ["Nb", "1a", 0, 0, 0], ["B", "6k", 0.3309, 0, 0.5]], "relaxed_in": "r²SCAN", "starting_structure": "a guess, made by putting other elements into another crystal's structure, and relaxing or resizing it with learned potentials"}, "ground_state": {"method": "r²SCAN", "program": "dft", "energy_above_hull_meV_per_atom": 0, "magnetic_order": "none"}, "notes_on_the_results": {"notes": ["A reflectance is a flat surface's at normal incidence, and the colour is that of its mirror reflection in daylight. They and ε are means over polarisations. The film is free-standing, and the sunlight is AM1.5G. The sphere is far smaller than the wavelength, and a value for a range is a mean over photon energy. The dip is the lowest clear local minimum from 390 to 750 nm, and its place is only rough.", "The crystal is so anisotropic that the film is calculated from the whole tensor of ε, and not from its mean. The film's value is the daylight that passes through flat grains which are much wider than the wavelength, averaged over all their orientations, for unpolarised light that falls face on. A single crystal 10 nm thick would pass 32 to 45%, depending on its orientation. A film whose grains are far smaller than its thickness would pass 42%, by Bruggeman's effective medium. We haven't tested either model of the grains against a measured film, and grains of a size between them can give a value outside both.", "The free electrons' plasma energy is 4.26 eV (2.0 across c and 6.8 along c). The plasmon is given for light polarised along c, where the crystal conducts best. That polarisation's ε₁ first rises through zero at 2.76 eV, but with an ε₂ of 6.1 that is too damped to count as a plasmon. The lowest zero that is sharp, or has little loss, is the plasmon at 21.37 eV.", "Up to 8 eV, the mean ε₂ of the transitions between bands has local peaks of 17 at 3.5 eV and 14 at 5.2 eV. For light polarised along c, the ε₂ of the transitions between bands is already over 1 at 0.3 eV, the lowest energy that is looked at, so no onset is given. A clear window, in which it stays under 1 just above the plasmon, is looked for only where the plasmon lies under 5 eV.", "At 633 nm, by axis, ε is 16 + 2.0i across c and −4.6 + 7.9i along c. Depending on the polarisation, it reflects 37% across c and 54% along c, a contrast of 18 points by the unrounded values.", "Between 0.5 and 5 eV, a small sphere of it in water absorbs with its most prominent peak at 4.22 eV, where its cross-section for each volume is 36 μm² per μm³ and ε is 0.66 + 11i for the polarisation that absorbs most. The sphere's plasmon needs ε₁ near −3.5 and a small ε₂.", "From 0.94 eV to 1.71 eV the crystal is hyperbolic: ε₁ is negative for one polarisation and positive for another, and in both larger in size than ε₂. The loss matters least at 1.27 eV, where ε is 9.1 + 1.5i across c and −27 + 4.5i along c. Its lower end is set by the positive ε₁, and just beyond it ε is 3.7 + 3.8i across c. Its upper end is set by the negative ε₁, and just beyond it ε is −6.9 + 7.0i along c.", "Its free electrons move almost only along one direction. Such a metal often opens a gap by a Peierls distortion, which needs a larger cell or less symmetry than the relaxation allows."]}, "run_times": {"this_property": ["r²SCAN single point with independent-particle optics (9 atoms, 832 k-points, 35 empty bands): 8.7 min on 4 vCPUs (AMD EPYC)."]}}